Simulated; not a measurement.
{"formula": "MnRhPt2", "space_group": "P4/mmm", "property": "relaxed structure and formation energy", "method": {"name": "r²SCAN", "program": "dft", "known_error": "On magnetic metals in our tests, it missed measured formation enthalpies by 0.08 eV per atom and volumes by 2% on average. Its competing phases and elements may have used any of our builds. Put on one zero, their energies agreed within 0.13 meV per atom in nine of ten, but about one magnetic run in fifty ended in another state."}, "notes": ["A learned potential took the relaxation's first steps, and DFT finished it. No distortion of lower symmetry was looked for, except any that an order of spins or orbitals brings, so the crystal may be unstable against one.", "The values with spin–orbit coupling rest on a further run, with no atom moved and the spins started along c. All the others leave it out.", "The hull is built from a list of measured and predicted phases of these elements, in the same method. Most of those were relaxed by a learned potential and then loosely by DFT, which in a few left the potential's cell as it was.", "In our tests the cohesive energies of 22 transition metals missed by 0.4 eV per atom on average, and a compound carries its elements' errors in proportion.", "The states at the Fermi level are averaged over about 0.1 eV.", "The formation energy is relative to antiferromagnetic δ-Mn (lower in r²SCAN than its usual form), fcc Rh and fcc Pt.", "Our list of phases has no other structure of this formula, so none was compared.", "r²SCAN can give a metal moments that are too large, or that the real one lacks, and can choose the wrong order."], "values": {"formation_energy_eV_per_atom": -0.44, "energy_above_hull_meV_per_atom": 10, "cohesive_energy_eV_per_atom": 5.45, "band_gap_eV": 0.0, "states_at_fermi_level_per_eV_per_atom": 0.76, "unenhanced_sommerfeld_coefficient_mJ_per_K2_per_mol_of_atoms": 1.8, "density_g_per_cm3": 15.64, "volume_Å3_per_atom": 14.54, "magnetic_order": "antiferromagnetic", "kind_of_order_is_decided_in_this_method": true, "net_moment_μB_per_formula_unit": 0.0, "formation_energy_with_spin_orbit_eV_per_atom": -0.432, "band_gap_with_spin_orbit_eV": 0.0, "states_at_fermi_level_with_spin_orbit_per_eV_per_atom": 0.77, "dimensions_of_bonding": 3, "is_polar": false, "nearest_neighbours_Å": {"Mn–Rh": 2.73, "Pt–Pt": 2.73}, "neighbours": {"Mn": "4 Rh at 2.73 Å and 8 Pt at 2.75 Å [cuboctahedron]", "Rh": "4 Mn at 2.73 Å and 8 Pt at 2.75 Å [cuboctahedron]", "Pt": "4 Pt at 2.73 Å, 4 Mn at 2.75 Å and 4 Rh at 2.75 Å [cuboctahedron]"}, "shortest_distances_of_other_pairs_Å": {"Mn–Mn": 3.86, "Rh–Rh": 3.86}, "lowest_mixture_of_other_formulas": [{"formula": "Mn3Pt5", "space_group": "Cmmm", "share_of_atoms": 0.5, "formation_energy_eV_per_atom": -0.642, "structure_is_by_analogy": true}, {"formula": "MnPt3", "space_group": "Pm-3m", "share_of_atoms": 0.25, "formation_energy_eV_per_atom": -0.515, "structure_is_from": "the Materials Project"}, {"formula": "Rh", "share_of_atoms": 0.25}], "energy_above_that_mixture_meV_per_atom": 10}, "structure": {"cell": {"a": 3.858, "c": 3.909}, "sites": [["Mn", "1a", 0, 0, 0], ["Rh", "1c", 0.5, 0.5, 0], ["Pt", "2e", 0, 0.5, 0.5]], "relaxed_in": "r²SCAN", "before_relaxation": {"source": "a calculated one from the Open Quantum Materials Database", "space_group": "P4/mmm", "cell": {"a": 3.874, "c": 3.919}, "sites": [["Mn", "1a", 0, 0, 0], ["Rh", "1c", 0.5, 0.5, 0], ["Pt", "2e", 0, 0.5, 0.5]]}}, "run_times": {"relaxation_and_ground_state": ["The learned potential PET-OMat, first guess at the structure, which DFT may not use (4 atoms): 9 s on 4 vCPUs (AMD EPYC).", "r²SCAN single point, 11 runs (spin-polarised): from 6 s (4 atoms, 150 k-points) to 50 s (8 atoms, 810 k-points) on 4 vCPUs (AMD EPYC), summing to 3.1 min.", "r²SCAN relaxation (4 atoms, 640 k-points, spin-polarised, 5 steps): 15 s on 4 vCPUs (AMD EPYC).", "r²SCAN relaxation, 2 runs (spin-polarised): 12 s (8 atoms, 384 k-points, 4 steps) and 16 s (4 atoms, 3,456 k-points, 5 steps) on 16 vCPUs (AMD EPYC).", "r²SCAN single point with band energies (8 atoms, 810 k-points, bands at 175 k-points, spin-polarised): 20 s on 16 vCPUs (AMD EPYC).", "r²SCAN single point with density of states (8 atoms, 216 k-points, 1,728-point k-mesh for the density of states, spin-polarised): 12 s on 16 vCPUs (AMD EPYC).", "r²SCAN+SOC single point with density of states (8 atoms, 216 k-points, 1,728-point k-mesh for the density of states): 31 s on 16 vCPUs (AMD EPYC).", "Together these used 38 vCPU-minutes."]}}